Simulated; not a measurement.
{"formula": "C", "crystal": "diamond", "space_group": "Fd-3m", "property": "how much a point defect lowers the lattice thermal conductivity", "of": {"defect": "Cl on C's site", "site": "8a (0.125, 0.125, 0.125)", "charge": 2, "unpaired_electrons": 1, "guest's_distance_from_that_site_in_r²SCAN_Å": 0.14, "masses_amu": {"Cl": 35.4, "C": 12.0}, "1e20_per_cm3_as_percent_of_the_atoms": 0.056}, "series": ["Defects on C's site in diamond, at a charge of +2, as scatterers of heat", "Cl on C's site in diamond, at each charge, as a scatterer of heat", "Cl on C's site in different crystals, at a charge of +2, as a scatterer of heat"], "method": {"programs": "VASP 6.6.1 for the forces, phono3py 4.13 for three-phonon scattering and the Boltzmann equation, FourPhonon 1.3 for four-phonon scattering, and our own scripts for the sum over the three lowest branches, isotope scattering (by Tamura's formula), relaxations, force constants and T-matrix", "steps": ["The defect's spin and starting structure were taken from a separate search of ours in VASP, among several structures. By that search's energies in r²SCAN, set against HSE06's band edges, this is its stable charge for Fermi levels from 0 to 1.49 eV above the valence-band top, in a gap of 5.3 eV.", "It was relaxed in r²SCAN in supercells of 64 and 216 sites, and from r²SCAN's structure in HSE06 and in PBEsol in 64, each at that method's own lattice constants, in a uniform background charge, with its spin held. Since one k-point can distort a defect in the small supercell, r²SCAN relaxed it there with 4 symmetric ones, and the force that one alone then leaves was taken out of the other two methods' relaxations. Its distances and stretching constants are given for the large supercell in r²SCAN, and for the small one in the other two. ", "In each of those, force constants were calculated for the guest and its first neighbours, and for any far-moved or spin-bearing atoms and their neighbours, by moves of ±0.02 Å, with symmetry used for equivalent atoms. In r²SCAN's small supercell that was done for the nearest 17 atoms, out to about the second neighbours, and every method takes the outer ones' part from there. HSE06 and PBEsol take the change from the small supercell to the large one from r²SCAN. Further out, to about 7 Å, the change in the force constants comes from the defect's strain and the pure crystal's third-order constants.", "Each phonon's rate of scattering is the T-matrix's, which holds to all orders for one defect in an endless crystal (after Mingo and others, 2010). It's averaged over the defect's orientations, multiplied by the concentration, and added to the phonon's other rates. A rate that is given for a frequency is a weighted mean over the phonons within about 12% of it, each scaled to it as the fourth power (or within about 20% and as the square, for the pure crystal's). So near a sharp resonance it can be far from the rate at that very frequency. Mass and bonds interfere, so their separate parts don't add up to the whole. A resonance here is a frequency at which one scattering channel's phase shift rises through an odd multiple of π/2, where that channel scatters as strongly as it can. It may be sharp or very broad, and is counted only if the shift goes on by at least 0.1π before it falls back. The shifts are found with the crystal's spectrum smoothed over about 0.2% of its highest frequency, so a resonance that needs a sharper feature of that spectrum, such as a flat band's edge, isn't counted. In 200 tests on coarser grids of frequencies and wavevectors, 96% gave the same result within 3%. In the others the lowest resonance moved by up to 60%, or was found on only one grid.", "The pure crystal was relaxed in each method, at 0 K and with no thermal expansion. HSE06's was relaxed in r²SCAN with the hybrid's change in the forces and stress added, as found in a supercell of 64 atoms.", "Its harmonic force constants come from moving each atom by ±0.02 Å, in r²SCAN in a supercell of 216 atoms. HSE06's and PBEsol's are those, plus the method's own difference from r²SCAN in 64 atoms. Each supercell has one k-point, away from Γ, and a cutoff of 420 eV.", "Its third- and fourth-order constants were fitted to the forces in small, randomly shaken supercells, in r²SCAN and in PBEsol. HSE06 has no fit of its own. It takes r²SCAN's, with the third order multiplied by 1.06, the ratio of the two methods' cubic forces in one shaken supercell.", "The conductivity is the lattice's alone, with three-phonon, four-phonon and natural isotope scattering, and is a mean over directions unless one is named. Relaxation times were summed over a mesh of 29,791 wavevectors, except in the three lowest branches, which our own script summed over 6,000 distinct ones that crowd towards Γ. There the three- and four-phonon rates are interpolated, with the three-phonon ones near Γ calculated on meshes two and four times as fine. For longer waves than were calculated, both are taken to fall as the square of the frequency. What the full solution of the Boltzmann equation adds to the relaxation times' result was taken from a mesh of 9,261 wavevectors, and the tunnelling between branches was added."], "known_error": "This method missed our pass mark against measurements at 300 K. For 11 impurities that give few free carriers, r²SCAN's added thermal resistivity is typically off by a factor of 1.6, either way, where the mark was 1.5. The worst three are off by 2.5 to 3, and the conductivity itself typically by 22%. Of 21 pairs of their samples that differ clearly, 15 are in the right order. A twelfth impurity gave no result. It's much worse for dopants that give free carriers. For five in Si, 3C-SiC and GaN, the measured added resistivity is typically four times r²SCAN's, and can be far more, probably because the carriers' own scattering is left out. So these values aren't those of a crystal with that many free carriers. The change in the force constants is cut off beyond the nearest atoms, in every method alike. Against r²SCAN's own forces for a frozen sound wave, on ten dopants, that put the bonds' part of the scattering off by about 10% in the middle of the acoustic band, and by a typical factor of 1.5 (2.7 at worst) at the lowest frequencies tested, either way. Against published calculations of 12 defects, r²SCAN's added resistivity is within 40% for nine. For three shallow dopants it's about two to four times smaller than theirs, which we haven't explained."}, "results": {"r²SCAN": {"mean_conductivity_at_300_K_without_free_carriers_W_per_m_K": {"pure": 2250, "1e17 per cm³": 2230, "1e18 per cm³": 2050, "1e19 per cm³": 1330, "1e20 per cm³": 491, "1e21 per cm³": 166}, "defects_per_cm3_that_lower_it_by": {"a tenth": 1.2e+18, "half": 1.6e+19}, "with_1e20_defects_per_cm3": {"fall_at_300_K_percent": 78, "added_thermal_resistivity_at_300_K_m_K_per_kW": 1.6, "conductivity_at_300_K_with_part_of_the_scattering_W_per_m_K": {"the change of mass alone": 804, "the change of the bonds alone": 571}, "other_conductivities_W_per_m_K": {"at 200 K": {"pure": 4770, "with_defects": 896}, "at 400 K": {"pure": 1540, "with_defects": 418}, "at 600 K": {"pure": 964, "with_defects": 369}, "with boundaries that limit free paths to 20 nm, at 300 K": {"pure": 77.9, "with_defects": 59.9}, "with boundaries that limit free paths to 100 nm, at 300 K": {"pure": 314, "with_defects": 147}, "with boundaries that limit free paths to 1000 nm, at 300 K": {"pure": 1220, "with_defects": 260}}, "below_which_half_of_the_heat_is_carried_by_relaxation_times_at_300_K": {"frequency_THz": {"pure": 14}, "free_path_nm": {"pure": 500}}, "mean_scattering_rates_of_phonons_at_300_K_per_ns": {"4 THz": {"by_the_defects": 1.3, "by_their_mass_alone": 0.18, "by_their_bonds_alone": 0.89, "in_the_pure_crystal": 4.3}, "6 THz": {"by_the_defects": 15, "by_their_mass_alone": 1.1, "by_their_bonds_alone": 6.0}, "8 THz": {"by_the_defects": 280, "by_their_mass_alone": 5.0, "by_their_bonds_alone": 37, "in_the_pure_crystal": 13}, "12 THz": {"by_the_defects": 200, "by_their_mass_alone": 82, "by_their_bonds_alone": 190, "in_the_pure_crystal": 19}, "16 THz": {"by_the_defects": 140, "by_their_mass_alone": 140, "by_their_bonds_alone": 150, "in_the_pure_crystal": 21}, "24 THz": {"by_the_defects": 140, "by_their_mass_alone": 68, "by_their_bonds_alone": 110, "in_the_pure_crystal": 40}}}, "lowest_resonance": {"frequency_THz": 7.8}, "the_guest's_neighbours": [{"to": "3 C", "distance_Å": 1.73, "stretching_constant_eV_per_Å2": 7.9}, {"to": "1 C", "distance_Å": 2.05, "stretching_constant_eV_per_Å2": 13.4}], "C's_neighbours_in_the_pure_crystal": [{"to": "4 C", "distance_Å": 1.54, "stretching_constant_eV_per_Å2": 13.8}], "principal_stiffnesses_against_moving_that_atom_alone_eV_per_Å2": {"Cl": [26.9, 30.6, 30.6], "C in the pure crystal": [46.2, 46.2, 46.2]}}, "HSE06": {"mean_conductivity_at_300_K_without_free_carriers_W_per_m_K": {"pure": 2510, "1e17 per cm³": 2480, "1e18 per cm³": 2280, "1e19 per cm³": 1460, "1e20 per cm³": 539, "1e21 per cm³": 179}, "defects_per_cm3_that_lower_it_by": {"a tenth": 1.1e+18, "half": 1.5e+19}, "with_1e20_defects_per_cm3": {"fall_at_300_K_percent": 79, "added_thermal_resistivity_at_300_K_m_K_per_kW": 1.5, "conductivity_at_300_K_with_part_of_the_scattering_W_per_m_K": {"the change of mass alone": 909, "the change of the bonds alone": 631}, "other_conductivities_W_per_m_K": {"at 200 K": {"pure": 5440, "with_defects": 976}, "at 400 K": {"pure": 1700, "with_defects": 455}, "at 600 K": {"pure": 1060, "with_defects": 404}, "with boundaries that limit free paths to 20 nm, at 300 K": {"pure": 79.3, "with_defects": 61.3}, "with boundaries that limit free paths to 100 nm, at 300 K": {"pure": 323, "with_defects": 152}, "with boundaries that limit free paths to 1000 nm, at 300 K": {"pure": 1300, "with_defects": 269}}, "below_which_half_of_the_heat_is_carried_by_relaxation_times_at_300_K": {"frequency_THz": {"pure": 14}, "free_path_nm": {"pure": 580}}, "mean_scattering_rates_of_phonons_at_300_K_per_ns": {"4 THz": {"by_the_defects": 1.3, "by_their_mass_alone": 0.17, "by_their_bonds_alone": 0.91, "in_the_pure_crystal": 3.3}, "6 THz": {"by_the_defects": 15, "by_their_mass_alone": 1.1, "by_their_bonds_alone": 6.3, "in_the_pure_crystal": 6.9}, "8 THz": {"by_the_defects": 280, "by_their_mass_alone": 4.6, "by_their_bonds_alone": 44, "in_the_pure_crystal": 11}, "12 THz": {"by_the_defects": 220, "by_their_mass_alone": 73, "by_their_bonds_alone": 180, "in_the_pure_crystal": 17}, "16 THz": {"by_the_defects": 140, "by_their_mass_alone": 140, "by_their_bonds_alone": 150, "in_the_pure_crystal": 19}, "24 THz": {"by_the_defects": 140, "by_their_mass_alone": 67, "by_their_bonds_alone": 110, "in_the_pure_crystal": 38}}}, "lowest_resonance": {"frequency_THz": 7.7}, "the_guest's_neighbours": [{"to": "3 C"}, {"to": "1 C", "distance_Å": 2.01, "stretching_constant_eV_per_Å2": 13.6}], "C's_neighbours_in_the_pure_crystal": [{"to": "4 C", "distance_Å": 1.53, "stretching_constant_eV_per_Å2": 15.6}], "principal_stiffnesses_against_moving_that_atom_alone_eV_per_Å2": {"Cl": [28.2, 33.6, 33.6], "C in the pure crystal": [48.9, 48.9, 48.9]}}, "PBEsol": {"mean_conductivity_at_300_K_without_free_carriers_W_per_m_K": {"pure": 2220, "1e17 per cm³": 2190, "1e18 per cm³": 2000, "1e19 per cm³": 1230, "1e20 per cm³": 380, "1e21 per cm³": 98.2}, "defects_per_cm3_that_lower_it_by": {"a tenth": 1e+18, "half": 1.3e+19}, "with_1e20_defects_per_cm3": {"fall_at_300_K_percent": 83, "added_thermal_resistivity_at_300_K_m_K_per_kW": 2.2, "conductivity_at_300_K_with_part_of_the_scattering_W_per_m_K": {"the change of mass alone": 817, "the change of the bonds alone": 460}, "other_conductivities_W_per_m_K": {"at 200 K": {"pure": 4770, "with_defects": 525}, "at 400 K": {"pure": 1510, "with_defects": 364}, "at 600 K": {"pure": 934, "with_defects": 342}, "with boundaries that limit free paths to 20 nm, at 300 K": {"pure": 79.5, "with_defects": 59.7}, "with boundaries that limit free paths to 100 nm, at 300 K": {"pure": 319, "with_defects": 142}, "with boundaries that limit free paths to 1000 nm, at 300 K": {"pure": 1210, "with_defects": 232}}, "below_which_half_of_the_heat_is_carried_by_relaxation_times_at_300_K": {"frequency_THz": {"pure": 14}, "free_path_nm": {"pure": 490}}, "mean_scattering_rates_of_phonons_at_300_K_per_ns": {"4 THz": {"by_the_defects": 38, "by_their_mass_alone": 0.19, "by_their_bonds_alone": 20, "in_the_pure_crystal": 4.1}, "6 THz": {"by_the_defects": 110, "by_their_mass_alone": 1.2, "by_their_bonds_alone": 400, "in_the_pure_crystal": 8.2}, "8 THz": {"by_the_defects": 47, "by_their_mass_alone": 5.5, "by_their_bonds_alone": 58, "in_the_pure_crystal": 13}, "12 THz": {"by_the_defects": 310, "by_their_mass_alone": 94, "by_their_bonds_alone": 95, "in_the_pure_crystal": 19}, "16 THz": {"by_the_defects": 200, "by_their_mass_alone": 120, "by_their_bonds_alone": 170, "in_the_pure_crystal": 22}, "24 THz": {"by_the_defects": 140, "by_their_mass_alone": 67, "by_their_bonds_alone": 110, "in_the_pure_crystal": 42}}}, "lowest_resonance": {"frequency_THz": 5.0}, "the_guest's_neighbours": [{"to": "3 C"}, {"to": "1 C", "distance_Å": 1.98, "stretching_constant_eV_per_Å2": 10.7}], "C's_neighbours_in_the_pure_crystal": [{"to": "4 C", "distance_Å": 1.54, "stretching_constant_eV_per_Å2": 14.2}], "principal_stiffnesses_against_moving_that_atom_alone_eV_per_Å2": {"Cl": [29.4, 31.1, 31.1], "C in the pure crystal": [45.1, 45.1, 45.1]}}}, "structure": {"host": {"cell_in_Å": {"r²SCAN": {"a": 3.561}, "HSE06": {"a": 3.543}, "PBEsol": {"a": 3.555}}, "sites_in_r²SCAN": [["C", "8a", 0.125, 0.125, 0.125]], "origin_choice": 2, "starting_structure": "a measured one from the Crystallography Open Database"}, "the_guest's_place_in_r²SCAN_as_fractions_of_the_cell": [0.103, 0.102, 0.147], "nearby_atoms_in_r²SCAN_in_Å_from_the_guest_with_x_along_a_and_y_in_the_plane_of_a_and_b": [["Cl", 0.0, 0.0, 0.0], ["C", 1.09, -0.95, 0.95], ["C", -0.95, 1.09, 0.95], ["C", -0.95, -0.95, -1.09], ["C", 1.18, 1.18, -1.18], ["C", -1.75, -1.75, -0.08], ["C", -1.75, 0.08, 1.75], ["C", 0.08, -1.75, 1.75], ["C", 0.08, 1.89, 1.73], ["C", 0.08, -1.73, -1.89], ["C", -1.73, 0.08, -1.89], ["C", -1.73, 1.89, -0.08], ["C", 1.89, -1.73, -0.08], ["C", 1.89, 0.08, 1.73], ["C", 1.9, 1.9, -0.1], ["C", 1.9, 0.1, -1.9], ["C", 0.1, 1.9, -1.9]]}, "notes": {"on all the methods": ["These values are for this defect alone, spread at random, with no clusters or precipitates. The higher concentrations may be far more than the crystal can dissolve.", "A charged defect comes with free carriers or with other defects that balance its charge, and their own scattering is left out, as is any heat that carriers conduct. For a shallow dopant, the free carriers can scatter more than the dopant does.", "Scattering by the defect's spin, or by its hopping between equivalent distortions, is left out.", "Spin–orbit coupling is left out.", "In r²SCAN, the added resistivity at 1e20 per cm³ changes by 1.1% without the finest mesh of wavevectors, by relaxation times, and by 1.6% if the second neighbours' own force constants come from the strain alone.", "In the small supercell, one k-point leaves a force of up to 0.43 eV/Å in r²SCAN on the structure that was relaxed with several. So the defect feels its periodic images strongly there, and the other methods' differences from r²SCAN are less sure.", "The pure crystal's own force constants and scattering rates were calculated once beforehand, in 65 core-hours, which the runs below leave out.", "VASP prints its BRMIX warning once in a charged cell's first, rough run, since that starts from neutral atoms' density. That one is harmless."], "on HSE06": ["Force constants that should be equal differ from their mean by up to 1.62 eV/Å², or 3.3% of a host atom's stiffness, so they are rough."], "on PBEsol": ["Force constants that should be equal differ from their mean by up to 1.61 eV/Å², or 3.6% of a host atom's stiffness, so they are rough.", "Left free, it lost some of the symmetry of r²SCAN's structure in the small supercell, but gained only 5 meV by that. The single k-point lacks that symmetry too and is the likely cause, so it was relaxed again with the symmetry held, and that is the structure used."]}, "run_times": ["r²SCAN relaxation in VASP, 2 runs (64 to 216 atoms): 483 to 610 s each on 32 vCPUs (AMD EPYC, Intel Xeon).", "r²SCAN relaxation in VASP (64 atoms): 49 s on 16 vCPUs (Intel Xeon).", "r²SCAN force constants in VASP, 2 runs (64 atoms): 785 to 1,729 s each on 16 vCPUs (AMD EPYC, Intel Xeon).", "the change in the force constants, and the supercell's stability, 7 runs: 1 to 3 s each on 4 vCPUs (AMD EPYC, Intel Xeon).", "r²SCAN force constants in VASP, 4 runs (216 atoms): 723 to 1,279 s each on 32 vCPUs (AMD EPYC, Intel Xeon).", "the T-matrix, and the Boltzmann equation in phono3py, 3 runs: 267 to 546 s each on 16 vCPUs (AMD EPYC, Intel Xeon).", "the scattering's phase shifts, for any resonances, 3 runs: 83 to 95 s each on 16 vCPUs (AMD EPYC, Intel Xeon).", "HSE06 relaxation in VASP (64 atoms): 305 s on 16 vCPUs (AMD EPYC).", "HSE06 single point, with the orbitals' phases, in VASP (64 atoms): 134 s on 16 vCPUs (Intel Xeon).", "HSE06 force constants in VASP, 2 runs (64 atoms): 1,094 to 1,532 s each on 16 vCPUs (AMD EPYC, Intel Xeon).", "PBEsol relaxation in VASP, 2 runs (64 atoms): 140 to 178 s each on 16 vCPUs (AMD EPYC, Intel Xeon).", "PBEsol force constants in VASP, 2 runs (64 atoms): 240 to 271 s each on 16 vCPUs (AMD EPYC)."]}